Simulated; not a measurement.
{"formula": "CrNi9Ga2", "space_group": "P4/mmm", "property": "electric field gradients and quadrupole couplings", "method": {"name": "r²SCAN", "program": "our DFT code", "known_error": "In our tests on 74 crystals, none a known magnet or with a U, 83 quadrupole couplings lay typically 10% from the measured ones, but small ones can be far off, and in four salts with nearly degenerate d orbitals Fe's Mössbauer splittings were mostly 1.6 to 3 times too large."}, "notes": ["The gradients are for atoms at rest. Vzz is the tensor's principal value of largest size. A coupling is the size of eQVzz/h, for the isotope's tabulated quadrupole moment Q (Stone, IAEA, INDC(NDS)-0833, 2021). A site's number counts its element's sites in the structure's order.", "The gradient at Ni1, Ni2, Ni3 and Ni4 is less sure than the known error says. In our repeats of gradients over 0.3 × 10²¹ V/m² that passed our other checks, our DFT code's and VASP's sizes differed by over a quarter at 17 of 48 sites of Ni and 12 of 44 of Ir, against 4% of all others.", "The remaining notes are on the crystal's structure and ground state.", "r²SCAN puts the magnetic metals Cr, Fe and Co too low in energy beside many of their compounds, so one that has been made can seem unstable, most of all where that element is among its competing phases.", "r²SCAN can give a metal moments that are too large, or that the real one lacks, and can choose the wrong order."], "caution": "Some of these results are doubtful; see the notes after them.", "structure": {"cell": {"a": 3.534, "c": 10.55}, "sites": [["Cr", "1a", 0, 0, 0], ["Ni", "1c", 0.5, 0.5, 0], ["Ni", "2e", 0, 0.5, 0.5], ["Ni", "2h", 0.5, 0.5, 0.3326], ["Ni", "4i", 0, 0.5, 0.1642], ["Ga", "2g", 0, 0, 0.3339]], "relaxed_in": "r²SCAN", "starting_structure": "a calculated one, made by putting other elements into a structure from the Materials Project or the Crystallography Open Database and relaxing it with the learned potential PET-OMat"}, "values": {"sites": {"Cr": {"Vzz_1e21_V_per_m2": 1.54, "asymmetry": 0.0, "isotope": "53Cr", "quadrupole_coupling_size_MHz": 5.57, "highest_NQR_line_MHz": 2.78}, "Ni1": {"Vzz_1e21_V_per_m2": -3.49, "asymmetry": 0.0, "isotope": "61Ni", "quadrupole_coupling_size_MHz": 13.7, "highest_NQR_line_MHz": 6.84}, "Ni2": {"Vzz_1e21_V_per_m2": -2.34, "asymmetry": 0.36, "isotope": "61Ni", "quadrupole_coupling_size_MHz": 9.17, "highest_NQR_line_MHz": 4.68}, "Ni3": {"Vzz_1e21_V_per_m2": -1.74, "asymmetry": 0.0, "isotope": "61Ni", "quadrupole_coupling_size_MHz": 6.81, "highest_NQR_line_MHz": 3.4}, "Ni4": {"Vzz_1e21_V_per_m2": -2.92, "asymmetry": 0.28, "isotope": "61Ni", "quadrupole_coupling_size_MHz": 11.5, "highest_NQR_line_MHz": 5.8}, "Ga": {"Vzz_1e21_V_per_m2": 0.1, "asymmetry": 0.0, "Vzz_axis": "along c", "isotope": "69Ga", "quadrupole_coupling_size_MHz": 0.421, "highest_NQR_line_MHz": 0.21}}}, "ground_state": {"method": "r²SCAN", "program": "our DFT code", "energy_above_hull_meV_per_atom": 4, "magnetic_order": "ferrimagnetic"}, "notes_on_the_results": {"notes": ["At Ga, a coarser mesh of k-points changes the gradient by 21%.", "By Löwdin's projections, Ga's p orbital along the axis of Vzz holds 0.90 electrons, and the two across it 0.88 each on average. These counts move charge from anions to cations, so they compare only between sites with like neighbours, and to about 0.03 electron. In our tests an imbalance of under 0.2 electron followed the gradient poorly.", "At Cr, Ni1, Ni2, Ni3 and Ni4, a coarser mesh of k-points may change the gradient by up to a quarter, or by 0.04 × 10²¹ V/m² where it is small.", "The gradients are those of the magnetic state, whose order, uneven filling of the orbitals or slight distortion can give a site a gradient or an asymmetry that the structure's symmetry forbids. Where it makes a site's atoms differ, the largest is given. Vzz runs from +0.062 to +0.102 at Ga, from +1.03 to +1.54 at Cr, from −3.49 to −1.99 at Ni1 and from −2.92 to −2.27 at Ni4. An NQR line leaves out the hyperfine field of that order, which would split it."]}, "run_times": {"this_property": ["Our DFT code, r²SCAN single point with electric field gradients, 2 runs (24 atoms, spin-polarised): 2.8 min (392 k-points) and 3.1 min (676 k-points) on 16 vCPUs (AMD EPYC).", "Our DFT code, r²SCAN single point (24 atoms, 392 k-points, spin-polarised): 3.8 min on 16 vCPUs (AMD EPYC).", "Together these used 2.6 vCPU-hours."]}}